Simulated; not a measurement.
{"formula": "PbSn3S4", "space_group": "Pm", "property": "refractive index and optical absorption", "method": {"name": "r²SCAN+rVV10 by independent particles, moved to HSE06's gap, without excitons, local fields, phonons or spin–orbit coupling", "program": "dft", "known_error": "In our tests on 54 crystals with direct gaps over 1.2 eV, it missed the refractive index measured below the gap by 3% on average, while Abbe numbers were about a quarter too high, and absorption near the edge was often only half the measured."}, "notes": ["Local fields would lower the index and the absorption most for light polarised perpendicular to its chains. If p, d or f levels of Pb form a band edge, spin–orbit coupling mixes them, which can brighten a weak or forbidden transition, though not one that parity forbids, and can shrink the spread between polarisations.", "Coordinates of k are in the reciprocal axes of the conventional cell.", "The remaining notes are on the crystal's structure and ground state.", "The ground state's two gaps alone don't show whether spin–orbit coupling has inverted the bands.", "Without spin–orbit coupling, the gap in r²SCAN+rVV10 of a compound of Pb, Bi or Po can be far wider than the real one, as it is in PbTe and Bi₂Te₃.", "With spin–orbit coupling a gap in r²SCAN+rVV10 is usually too narrow, unless the bands are inverted, so it needn't be nearer the real one than the gap without."], "caution": "Some of these results are doubtful; see the notes after them.", "values": {"refractive_index_at_long_wavelengths": 3.61, "electronic_permittivity": 13.1, "refractive_index_at_589_nm": 4.78, "refractive_index_at_589_nm_by_polarisation": {"nearly perpendicular to the ab plane": 4.37, "at 9° from a": 4.68, "along b": 5.25}, "birefringence_at_long_wavelengths": 0.431, "birefringence_at_589_nm": 0.881, "abbe_number": null, "onset_of_direct_absorption_at_1_per_μm_eV": 1.54, "onset_above_band_gap_eV": 0.69, "onset_of_direct_absorption_at_10_per_μm_eV": 1.96, "direct_absorption_at_589_nm_per_μm": 11, "efficiency_of_an_ideal_solar_cell_0.5_μm_thick_by_direct_absorption_percent": 13.9}, "structure": {"cell": {"a": 6.223, "b": 4.066, "c": 8.326, "beta": 111.25}, "sites": [["Pb", "1a", 0, 0, 0], ["Sn", "1a", 0.4807, 0, 0.5035], ["Sn", "1b", 0.4383, 0.5, 0.9548], ["Sn", "1b", 0.922, 0.5, 0.4535], ["S", "1a", 0.1705, 0, 0.6488], ["S", "1a", 0.6711, 0, 0.1512], ["S", "1b", 0.2183, 0.5, 0.3004], ["S", "1b", 0.7113, 0.5, 0.7886]], "relaxed_in": "r²SCAN+rVV10", "starting_structure": "a calculated one from the Alexandria database"}, "ground_state": {"method": "r²SCAN+rVV10", "program": "dft", "energy_above_hull_meV_per_atom": 17, "magnetic_order": "none"}, "notes_on_the_results": {"notes": ["Every transition is moved up by 0.29 eV, which makes the least direct gap 1.15 eV, as in HSE06. The band gap in HSE06 is 0.85 eV, and without phonons nothing is absorbed between the two.", "The transition across r²SCAN+rVV10's least direct gap, at the zone-boundary point k = (0.5, 0, −0.5), is weak: its Kane energy 2|p|²/m is 0.03 eV, as a mean over polarisations. The first transition at that point whose mean Kane energy is 1 eV or more lies 0.76 eV higher.", "Direct absorption that is under 1 per μm, but can still matter in a thick piece, begins at the least direct gap of 1.15 eV.", "Some polarisation reaches 1 per μm at 1.52 eV, and at 1.78 eV all of them do, a spread of 0.26 eV. The first polarisation lies along b and the last at 32° from c, 90° apart.", "Up to 8 eV, the mean ε₂, smoothed by 0.1 eV, has peaks of 18 at 2.9 eV and 18 at 4.0 eV.", "Light of 589 nm lies above the direct gap, so the index there is the real part of a complex one, which we haven't tested and which can change fast with the wavelength. The mean index doesn't rise from 656 nm to 486, where it is 4.56 and 4.55, so it has no Abbe number.", "Sunlight (AM1.5G) offers 52.3 mA/cm² above the band gap of 0.85 eV, of which a film 500 nm thick on a mirror, with no reflection at its front, absorbs 27.7 by direct transitions. With only the radiative loss of a perfect absorber with that gap, a film's efficiency would be 13.9%.", "Spin–orbit coupling, which is left out, narrows the least direct gap by 0.13 eV, and may move the onsets by as much.", "The onsets share the error of HSE06's gap. In our tests on 27 semiconductors to which it gave under 1 eV, HSE06 missed the measured gap by 0.2 eV on average."]}, "run_times": {"this_property": ["HSE06 single point with band energies (8 atoms, 96 k-points, bands at 5 k-points): 33 s on 16 vCPUs (Intel Xeon).", "r²SCAN+rVV10 single point with independent-particle optics (8 atoms, 180 k-points, 77 bands, k·p interpolation between the k-points): 36 s on 4 vCPUs (AMD EPYC).", "r²SCAN+rVV10 single point with independent-particle optics (8 atoms, 180 k-points, 1 k-point for the optics, 13 empty bands): 24 s on 4 vCPUs (AMD EPYC).", "Together these used 13 vCPU-minutes."]}}